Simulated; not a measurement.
{"formula": "Sc4Pd5Au", "space_group": "C2/m", "property": "electric field gradients and quadrupole couplings", "method": {"name": "r²SCAN", "program": "our DFT code", "known_error": "These runs use's own PAW data, which differ from the ground state's."}, "notes": ["The gradients are for atoms at rest. Vzz is the tensor's principal value of largest size. A coupling is the size of eQVzz/h, for the isotope's tabulated quadrupole moment Q (Stone, IAEA, INDC(NDS)-0833, 2021). A site's number counts its element's sites in the structure's order.", "Spin–orbit coupling is left out, which can move the gradients at and beside Au. In our tests it moved some heavy elements' by next to nothing, and Bi's in Bi₂Se₃ by over half."], "caution": "Some of these results are doubtful; see the notes after them.", "values": {"sites": {"Sc1": {"Vzz_1e21_V_per_m2": -1.95, "asymmetry": 0.78, "isotope": "45Sc", "quadrupole_coupling_size_MHz": 10.3, "highest_NQR_line_MHz": 2.07}, "Sc2": {"Vzz_1e21_V_per_m2": -0.83, "asymmetry": 0.02, "isotope": "45Sc", "quadrupole_coupling_size_MHz": 4.42, "highest_NQR_line_MHz": 0.948}, "Pd1": {"Vzz_1e21_V_per_m2": 9.06, "asymmetry": 0.54, "isotope": "105Pd", "quadrupole_coupling_size_MHz": 145, "highest_NQR_line_MHz": 41.3}, "Pd2": {"Vzz_1e21_V_per_m2": -5.62, "asymmetry": 0.21, "isotope": "105Pd", "quadrupole_coupling_size_MHz": 89.7, "highest_NQR_line_MHz": 26.7}, "Pd3": {"Vzz_1e21_V_per_m2": 5.12, "asymmetry": 0.23, "isotope": "105Pd", "quadrupole_coupling_size_MHz": 81.6, "highest_NQR_line_MHz": 24.2}, "Au": {"Vzz_1e21_V_per_m2": 23.0, "asymmetry": 0.96, "Vzz_axis": "at 12° to its shortest bond (to Sc)", "isotope": "197Au", "quadrupole_coupling_size_MHz": 304, "highest_NQR_line_MHz": 174}}}, "structure": {"cell": {"a": 14.814, "b": 4.491, "c": 5.597, "beta": 111.17}, "sites": [["Sc", "4i", 0.1985, 0, 0.7875], ["Sc", "4i", 0.4104, 0, 0.6771], ["Pd", "2a", 0, 0, 0], ["Pd", "4i", 0.2105, 0, 0.3051], ["Pd", "4i", 0.389, 0, 0.1441], ["Au", "2c", 0, 0, 0.5]], "relaxed_in": "r²SCAN", "starting_structure": "a calculated one from the Alexandria database"}, "ground_state": {"method": "r²SCAN", "program": "our DFT code", "energy_above_hull_meV_per_atom": 46, "magnetic_order": "none"}, "notes_on_the_results": {"notes": ["By Löwdin's projections in our DFT code, Au's d orbitals hold 9.62 electrons, and dxy + dx²−y² − (dxz + dyz)/2 − dz² is +0.02, with z along the axis of Vzz. These counts move charge from anions to cations, so they compare only between sites with like neighbours, and to about 0.03 electron. A positive imbalance makes Vzz more positive, but uneven p orbitals, which aren't counted, often outweigh it.", "The gradient at Pd1, Pd2 and Pd3 is what is left of large parts that cancel. In our repeats of gradients over 0.3 × 10²¹ V/m² that passed our other checks, our DFT code's and VASP's sizes differed by over a quarter at 3 of 36 sites of Pd.", "The gradient at Au is less sure than the known error says. Those of linear gold(I) were 11 to 38% too small, and those of square-planar gold(III) up to 1.9 mm/s off, most of all where the measured one is near zero.", "At Sc1, Sc2, Pd1, Pd2 and Pd3, a coarser mesh of k-points may change the gradient by up to a quarter, or by 0.04 × 10²¹ V/m² where it is small.", "Where the asymmetry is near 1, Vzz's sign and axis say little."]}, "run_times": {"this_property": ["Our DFT code, r²SCAN single point with electric field gradients (10 atoms, 2,700 k-points): 2.2 min on 16 vCPUs (Intel Xeon).", "Our DFT code, r²SCAN single point with electric field gradients on a coarser k-mesh as a check (10 atoms, 1,125 k-points): 2.6 min on 4 vCPUs (Intel Xeon).", "Our DFT code, r²SCAN single point (10 atoms, 540 k-points): 20 s on 16 vCPUs (AMD EPYC).", "Together these used 51 vCPU-minutes."]}}